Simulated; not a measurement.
{"material": "amorphous SiO₂/largely crystalline HfO₂ with an oxide layer of 75% Cs and 25% Mg", "family": "dipole layers between amorphous silica and largely crystalline hafnia", "design": {"dopant": "Cs", "codopant": "Mg", "share": 25}, "added_cations_1e14_per_cm2": {"Cs": 5.44, "Mg": 1.81}, "method": "Learned potentials made this structure. NEP89 quenched the two films, and PET-MAD relaxed them, and then, with every mass set to 25 u, melted the middle of the stack at 5000 K, held it at 3200 K for 4.5 ps, cooled it to 1400 K in 9 ps and then to 100 K, and relaxed it. r²SCAN at 500 eV (PAW, Γ point, dipole correction) then relaxed it for up to 12 steps, towards 0.12 eV/Å. Atoms tagged 0 stayed where the potentials put them, and those tagged 2 moved as one body. The undoped stacks' and crystalline oxides' values were calculated beforehand in the DFT code, with the same PAW files. A threshold shift is the vacuum step of a blank, which is the same stack with a layer of HfO₂, less this stack's.", "check_against_measurements": "This method missed its check: for six elements, differences between mean shifts were 0.32 V off, where 0.25 was allowed and predicting no change gives 0.44. That supports a large change's direction, and not its size. The other quantities are unchecked. No measured shift was compared for Cs.", "limits": "There is no silicon channel, gate metal or fixed charge, and the layer was put at the interface by hand. The potentials have no explicit long-range electrostatics. PET-MAD's energies favour large dipoles more than r²SCAN's do, so it probably exaggerates differences between layers. The slab's free faces can set its gap. The melt's height is fixed by an assumed volume for each oxide, which the added thickness mostly repeats.", "note": "This is one small glass. Its step scatters from glass to glass by 0.6 to 1.2 V, depending on the layer, so only the mean of many is a prediction. A state's shares are as the DFT code divides it among the atoms, and another division would give other shares.", "zero_of_the_shifts": "The blank only adds HfO₂ to HfO₂, which should shift nothing, yet its vacuum step lies 0.26 ± 0.05 V from that of the stack with no layer, for an unknown cause. So the zero of these shifts is unsure by about that much, and those from the blank were mostly more negative than the measured ones.", "threshold_shift_of_all_cells_V": {"mean": -1.752, "standard_error": 0.116, "cells": 122, "mean_from_the_stack_with_no_layer": -1.481}, "r2SCAN": {"vacuum_step_hafnia_less_silica_eV": -0.072, "slab_gap_eV": 3.482, "highest_filled_state_shares": {"Si": 0.03, "O": 0.92, "Hf": 0.0, "Cs": 0.05, "Mg": 0.0}, "lowest_empty_state_shares": {"Si": 0.18, "O": 0.65, "Hf": 0.02, "Cs": 0.12, "Mg": 0.03}, "threshold_shift_V": -1.706, "largest_force_left_eV_per_angstrom": 0.536, "dopants": {"Cs": {"effective_coordination_number": 5.26, "oxygen_bond_angstrom": 3.092, "share_of_its_oxygens_on_Si": 0.42, "share_of_its_oxygens_on_Hf": 0.62}, "Mg": {"effective_coordination_number": 3.94, "oxygen_bond_angstrom": 1.978, "share_of_its_oxygens_on_Si": 0.12, "share_of_its_oxygens_on_Hf": 0.88}}, "Si_O_Si_bridges": 46, "oxygens_on_one_Si": 4, "O_O_bonds": 0}, "structure_from_the_learned_potentials": {"cell_angstrom": [10.5, 10.5, 30.0], "elements": "Si O O Si O O O O O O O O O O Si O O O O Si O Si O Si O O O Si O O Si O Si Si O O O O O Si O O Si Si Si Si Si O O O O O O Si Si O O O Si Si Si Si O O O O O O Si Si O O O O O Hf O O Hf Hf O O O Hf Hf O Hf O Hf O O Hf O O O O O O O O O O Hf Hf O Hf O Hf Hf Hf O O Hf O O O O O O O O Hf O O O O O O Hf O O Hf O Hf Hf O Hf O Hf Hf Hf O O O O Cs Cs Cs O O Mg Cs O Cs Mg Cs O", "tags": "0110000011001011011111110101001001100110111010111110011011000011000001101222211212122212221112222212212111211111211122111211212112221111222121221111111111111", "positions_angstrom": [[5.218, 5.362, 8.036], [1.331, 6.41, 11.857], [8.071, 3.83, 9.344], [4.324, 3.213, 6.147], [1.137, 1.319, 5.962], [6.629, 0.207, 6.165], [0.399, 10.289, 8.117], [4.559, 6.758, 7.477], [2.184, 5.01, 9.858], [1.322, 1.643, 13.837], [2.836, 3.386, 5.505], [2.194, 7.564, 6.692], [0.849, 8.137, 9.957], [7.838, 1.337, 8.282], [1.792, 3.509, 9.318], [9.723, 5.917, 10.162], [4.456, 1.588, 6.275], [9.096, 9.345, 9.88], [6.238, 6.636, 11.638], [8.635, 1.631, 12.199], [5.306, 5.323, 9.633], [4.47, 9.737, 9.455], [3.821, 0.375, 10.37], [5.869, 2.78, 12.886], [0.028, 6.51, 5.544], [9.229, 0.087, 12.341], [10.154, 7.907, 7.698], [0.151, 7.026, 10.942], [5.563, 3.87, 5.271], [4.366, 4.037, 7.569], [0.716, 3.018, 13.357], [4.326, 9.26, 6.324], [7.028, 4.199, 5.972], [9.493, 4.628, 9.131], [9.719, 7.933, 11.953], [3.38, 8.829, 8.689], [7.637, 2.713, 6.181], [5.29, 8.766, 10.438], [4.789, 1.948, 12.009], [1.472, 2.885, 6.241], [3.846, 5.453, 11.871], [7.316, 8.961, 11.965], [5.879, 8.217, 11.868], [0.607, 7.782, 6.374], [2.284, 5.122, 11.507], [0.201, 0.11, 6.495], [8.82, 9.243, 11.504], [6.153, 4.115, 11.943], [9.811, 2.677, 12.411], [0.182, 4.032, 14.452], [4.988, 8.295, 13.18], [1.792, 2.91, 7.833], [9.182, 0.542, 6.184], [5.359, 5.35, 11.245], [7.367, 2.342, 9.466], [9.522, 5.233, 7.594], [5.72, 2.397, 9.633], [3.004, 2.691, 10.055], [10.381, 8.952, 8.93], [7.81, 1.194, 6.68], [5.103, 0.162, 6.717], [3.623, 8.076, 7.263], [0.152, 3.544, 9.532], [7.99, 1.609, 10.734], [5.194, 0.178, 8.324], [0.514, 9.245, 5.66], [6.644, 5.122, 7.268], [0.252, 3.848, 5.768], [9.777, 5.136, 6.006], [4.363, 1.912, 10.454], [1.715, 3.835, 12.25], [8.309, 4.967, 5.285], [8.638, 3.272, 18.488], [5.503, 8.591, 22.905], [5.505, 5.872, 22.72], [2.007, 7.126, 24.302], [2.006, 5.873, 22.72], [7.343, 4.669, 21.13], [8.783, 6.972, 20.718], [5.501, 1.871, 24.294], [6.741, 7.194, 20.346], [3.752, 0.578, 24.658], [4.016, 7.125, 20.341], [7.252, 9.709, 23.191], [0.254, 4.464, 23.208], [2.001, 3.346, 22.912], [3.651, 6.889, 17.966], [7.25, 3.018, 24.728], [9.0, 1.871, 24.296], [9.003, 3.349, 22.915], [9.189, 8.568, 19.464], [1.97, 5.777, 20.616], [10.283, 1.95, 20.422], [7.252, 8.273, 24.724], [1.997, 0.622, 22.707], [9.007, 5.877, 22.726], [9.0, 0.624, 22.707], [2.005, 8.593, 22.904], [3.555, 6.954, 16.047], [0.251, 3.018, 24.729], [5.502, 0.62, 22.706], [6.011, 5.683, 15.291], [3.753, 4.461, 23.2], [1.546, 1.089, 20.603], [0.228, 9.966, 21.127], [5.322, 8.797, 20.134], [3.755, 8.274, 24.723], [0.676, 8.728, 19.445], [5.36, 3.942, 16.041], [5.523, 5.455, 20.399], [9.135, 5.635, 19.465], [3.741, 4.641, 21.114], [5.504, 7.125, 24.303], [8.346, 0.484, 18.506], [1.797, 7.706, 18.256], [1.463, 0.036, 18.962], [7.25, 0.576, 24.663], [3.757, 5.83, 24.675], [5.556, 3.163, 19.617], [3.939, 10.026, 21.068], [3.216, 2.096, 20.169], [3.754, 9.709, 23.187], [4.913, 8.478, 18.248], [5.172, 5.487, 18.422], [7.254, 5.83, 24.681], [6.654, 2.602, 16.666], [9.004, 8.596, 22.913], [0.412, 4.494, 21.084], [9.045, 3.687, 20.326], [5.504, 3.345, 22.909], [0.261, 5.83, 24.684], [2.0, 1.871, 24.295], [2.462, 5.202, 18.811], [5.072, 1.492, 20.745], [8.766, 0.279, 20.417], [7.166, 9.703, 21.1], [0.255, 9.711, 23.189], [0.249, 0.576, 24.664], [9.006, 7.128, 24.309], [7.06, 2.038, 18.502], [7.253, 4.463, 23.206], [5.63, 0.472, 19.218], [3.751, 3.019, 24.724], [0.258, 8.274, 24.722], [7.609, 1.961, 20.636], [7.445, 7.416, 17.21], [0.394, 5.218, 16.883], [8.454, 5.443, 13.49], [7.326, 2.028, 13.133], [0.539, 7.24, 20.806], [3.725, 3.664, 18.85], [2.232, 9.814, 12.738], [3.773, 3.362, 16.954], [3.552, 0.388, 16.756], [4.761, 6.952, 14.601], [9.717, 1.486, 15.993], [5.169, 3.101, 14.258]]}, "structure_after_r2SCAN": {"cell_angstrom": [10.5, 10.5, 30.0], "elements": "Si O O Si O O O O O O O O O O Si O O O O Si O Si O Si O O O Si O O Si O Si Si O O O O O Si O O Si Si Si Si Si O O O O O O Si Si O O O Si Si Si Si O O O O O O Si Si O O O O O Hf O O Hf Hf O O O Hf Hf O Hf O Hf O O Hf O O O O O O O O O O Hf Hf O Hf O Hf Hf Hf O O Hf O O O O O O O O Hf O O O O O O Hf O O Hf O Hf Hf O Hf O Hf Hf Hf O O O O Cs Cs Cs O O Mg Cs O Cs Mg Cs O", "tags": "0110000011001011011111110101001001100110111010111110011011000011000001101222211212122212221112222212212111211111211122111211212112221111222121221111111111111", "positions_angstrom": [[5.218, 5.362, 8.036], [1.377, 6.417, 11.803], [8.098, 3.849, 9.323], [4.324, 3.213, 6.147], [1.137, 1.319, 5.962], [6.629, 0.207, 6.165], [0.399, 10.289, 8.117], [4.559, 6.758, 7.477], [2.264, 4.999, 9.782], [1.466, 1.944, 14.045], [2.836, 3.386, 5.505], [2.194, 7.564, 6.692], [0.871, 8.148, 9.932], [7.838, 1.337, 8.282], [1.829, 3.489, 9.324], [9.745, 5.942, 10.156], [4.456, 1.588, 6.275], [9.126, 9.381, 9.884], [6.23, 6.715, 11.687], [8.709, 1.689, 12.267], [5.373, 5.357, 9.627], [4.5, 9.727, 9.442], [3.95, 0.33, 10.472], [5.915, 2.882, 12.89], [0.028, 6.51, 5.544], [9.301, 0.131, 12.36], [10.154, 7.907, 7.698], [0.182, 7.05, 10.932], [5.563, 3.87, 5.271], [4.366, 4.037, 7.569], [0.818, 3.231, 13.403], [4.326, 9.26, 6.324], [7.028, 4.199, 5.972], [9.522, 4.641, 9.137], [9.773, 7.974, 11.952], [3.38, 8.829, 8.689], [7.637, 2.713, 6.181], [5.438, 8.714, 10.248], [4.752, 2.079, 12.079], [1.472, 2.885, 6.241], [3.881, 5.454, 11.813], [7.366, 9.032, 11.918], [5.923, 8.317, 11.756], [0.607, 7.782, 6.374], [2.332, 5.142, 11.433], [0.201, 0.11, 6.495], [8.88, 9.298, 11.51], [6.233, 4.179, 11.912], [9.843, 2.748, 12.632], [0.492, 4.476, 14.347], [4.957, 8.663, 12.959], [1.792, 2.91, 7.833], [9.182, 0.542, 6.184], [5.408, 5.408, 11.246], [7.441, 2.345, 9.499], [9.522, 5.233, 7.594], [5.801, 2.356, 9.722], [3.046, 2.62, 10.005], [10.381, 8.952, 8.93], [7.81, 1.194, 6.68], [5.103, 0.162, 6.717], [3.623, 8.076, 7.263], [0.186, 3.564, 9.546], [8.204, 1.696, 10.738], [5.194, 0.178, 8.324], [0.514, 9.245, 5.66], [6.644, 5.122, 7.268], [0.252, 3.848, 5.768], [9.777, 5.136, 6.006], [4.412, 1.903, 10.509], [1.743, 3.817, 12.093], [8.309, 4.967, 5.285], [9.044, 4.919, 18.544], [6.034, 10.218, 23.022], [6.035, 7.499, 22.838], [2.537, 8.754, 24.419], [2.536, 7.5, 22.838], [7.867, 6.274, 21.234], [9.327, 8.567, 20.84], [6.032, 3.498, 24.411], [7.283, 8.787, 20.442], [4.282, 2.205, 24.776], [4.561, 8.742, 20.439], [7.783, 11.336, 23.308], [0.784, 6.091, 23.325], [2.531, 4.973, 23.029], [4.189, 8.421, 18.146], [7.78, 4.646, 24.845], [9.53, 3.498, 24.414], [9.533, 4.977, 23.032], [9.733, 10.145, 19.568], [2.46, 7.331, 20.726], [10.825, 3.567, 20.45], [7.782, 9.9, 24.842], [2.527, 2.25, 22.824], [9.537, 7.504, 22.844], [9.53, 2.251, 22.825], [2.535, 10.22, 23.021], [3.975, 8.393, 16.202], [0.781, 4.645, 24.847], [6.032, 2.247, 22.824], [6.067, 6.375, 15.072], [4.283, 6.088, 23.318], [2.08, 2.698, 20.712], [0.762, 11.583, 21.236], [5.91, 10.393, 20.19], [4.285, 9.902, 24.84], [1.21, 10.3, 19.602], [5.532, 4.659, 15.798], [6.029, 7.086, 20.578], [9.698, 7.233, 19.585], [4.25, 6.258, 21.232], [6.034, 8.752, 24.42], [8.881, 2.073, 18.654], [2.36, 9.3, 18.414], [2.041, 1.609, 19.09], [7.78, 2.204, 24.78], [4.287, 7.457, 24.793], [6.076, 4.642, 19.671], [4.503, 11.61, 21.173], [3.749, 3.692, 20.334], [4.284, 11.337, 23.304], [5.54, 9.943, 18.304], [5.615, 6.993, 18.628], [7.784, 7.457, 24.798], [7.064, 3.856, 16.69], [9.534, 10.223, 23.03], [0.925, 6.086, 21.201], [9.546, 5.275, 20.397], [6.034, 4.972, 23.026], [0.792, 7.458, 24.801], [2.53, 3.498, 24.412], [2.956, 6.737, 18.911], [5.599, 3.03, 20.849], [9.304, 1.883, 20.552], [7.705, 11.308, 21.216], [0.785, 11.338, 23.306], [0.779, 2.204, 24.781], [9.536, 8.755, 24.426], [7.565, 3.573, 18.589], [7.783, 6.091, 23.323], [6.164, 1.976, 19.328], [4.281, 4.646, 24.842], [0.788, 9.901, 24.84], [8.154, 3.562, 20.73], [7.986, 8.019, 17.334], [1.472, 6.382, 16.475], [8.52, 5.536, 13.598], [7.313, 2.035, 13.086], [1.068, 8.838, 20.953], [4.284, 5.217, 18.932], [2.193, 10.069, 12.952], [4.074, 4.626, 17.05], [4.061, 1.457, 16.792], [4.975, 7.873, 14.715], [10.819, 2.765, 16.737], [5.32, 3.333, 14.285]]}, "run_times": ["melt and quench of 2 cells with the learned potential PET-MAD, 64 runs (157 atoms): 2,923 to 5,324 s each on 4 vCPUs (AMD EPYC, Intel Xeon).", "r²SCAN relaxation, 126 runs (157 atoms): 111 to 1,093 s each on 16 vCPUs (AMD EPYC, Intel Xeon).", "HSE06 single point, 4 runs (157 atoms): 379 to 848 s each on 16 vCPUs (AMD EPYC, Intel Xeon)."]}